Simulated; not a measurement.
{"formula": "Y4CuSe3", "space_group": "I4/mmm", "property": "relaxed structure and formation energy", "method": {"name": "r²SCAN", "program": "dft", "known_error": "On compounds other than oxides and halides in our tests, it missed measured formation enthalpies by 0.06 eV per atom and volumes by 1.6% on average. Its competing phases and elements may have used any of our builds. Put on one zero, their energies agreed within 0.13 meV per atom in nine of ten, but about one magnetic run in fifty ended in another state."}, "notes": ["A learned potential took the relaxation's first steps, and DFT finished it. No distortion of lower symmetry was looked for, except any that an order of spins or orbitals brings, so the crystal may be unstable against one.", "The hull is built from a list of measured and predicted phases of these elements, in the same method. Most of those were relaxed by a learned potential and then loosely by DFT, which in a few left the potential's cell as it was.", "In our tests the cohesive energies of 22 transition metals missed by 0.4 eV per atom on average, and a compound carries its elements' errors in proportion.", "The states at the Fermi level are averaged over about 0.1 eV.", "A label such as Y1 counts that element's sites, in the structure's order.", "The formation energy is relative to hcp Y (ferromagnetic in r²SCAN, unlike the real metal; the moments lower that metal by about 40 meV per Y atom), fcc Cu and trigonal Se."], "structure": {"cell": {"a": 5.766, "c": 11.482}, "sites": [["Y", "4c", 0, 0.5, 0], ["Y", "4e", 0, 0, 0.2444], ["Cu", "2a", 0, 0, 0], ["Se", "2b", 0, 0, 0.5], ["Se", "4d", 0, 0.5, 0.25]], "relaxed_in": "r²SCAN", "before_relaxation": {"source": "a calculated one, made by putting other elements into a structure from the Materials Project or the Crystallography Open Database and relaxing it with the learned potential PET-OMat", "space_group": "I4/mmm", "cell": {"a": 5.77, "c": 11.49}, "sites": [["Y", "4c", 0, 0.5, 0], ["Y", "4e", 0, 0, 0.2476], ["Cu", "2a", 0, 0, 0], ["Se", "2b", 0, 0, 0.5], ["Se", "4d", 0, 0.5, 0.25]]}}, "values": {"formation_energy_eV_per_atom": -1.563, "energy_above_hull_meV_per_atom": 50, "cohesive_energy_eV_per_atom": 5.06, "band_gap_eV": 0.0, "states_at_fermi_level_per_eV_per_atom": 0.7, "unenhanced_sommerfeld_coefficient_mJ_per_K2_per_mol_of_atoms": 1.64, "density_g_per_cm3": 5.71, "volume_Å3_per_atom": 23.86, "magnetic_order": "none", "dimensions_of_bonding": 3, "is_polar": false, "nearest_neighbours_Å": {"Y–Cu": 2.81, "Y–Se": 2.87}, "neighbours": {"Y1": "4 Se (2 at 2.87 and 2 at 2.88 Å) and 2 Cu at 2.88 Å", "Y2": "1 Cu at 2.81 Å and 5 Se (4 at 2.88 and 1 at 2.93 Å)", "Cu": "6 Y (2 at 2.81 and 4 at 2.88 Å) [octahedron]", "Se1": "6 Y (4 at 2.88 and 2 at 2.93 Å)", "Se2": "6 Y (2 at 2.87 and 4 at 2.88 Å)"}, "lowest_mixture_of_other_formulas": [{"formula": "Y6CuSe5", "space_group": "C2/m", "share_of_atoms": 0.9, "formation_energy_eV_per_atom": -1.765, "structure_is_from": "Alexandria"}, {"formula": "YCu", "space_group": "Pnma", "share_of_atoms": 0.1, "formation_energy_eV_per_atom": -0.242, "structure_is_from": "the Materials Project"}], "energy_above_that_mixture_meV_per_atom": 50}, "notes_on_the_results": {"notes": ["Through its 4 Se, Y1 shares edges with 4 Y, and corners with 12 Y (Y–Se–Y 89 to 180°). Through its 5 Se, Y2 shares edges with 8 Y, and corners with 9 Y (Y–Se–Y 89 to 180°). That count leaves out Cu.", "Another structure of this formula, one from Alexandria in space group Cmmm, lies 20 meV per atom below the crystal. That structure has a formation energy of −1.582 eV per atom and 24.0 Å³ per atom, and is listed with 8 atoms in its primitive cell. On its own mesh of k-points, that structure's gap is zero in r²SCAN (a full calculation may find another magnetic order, and a gap that differs by about 1 eV).", "Weak moments appear on a coarse mesh of k-points, but not on the finest."]}, "run_times": {"relaxation_and_ground_state": ["The learned potential PET-MAD, first guess at the structure, which DFT may not use (8 atoms): 10 s on 4 vCPUs (AMD EPYC).", "r²SCAN single point, 10 runs: from 6 s (8 atoms, 75 k-points, spin-polarised) to 2.2 min (16 atoms, 100 k-points, spin-polarised, light settings) on 4 vCPUs, summing to 6.2 min.", "r²SCAN single point (16 atoms, 108 k-points, spin-polarised, light settings): 36 s on 16 vCPUs (Intel Xeon).", "r²SCAN relaxation (8 atoms, 200 k-points, spin-polarised, 5 steps): 1.7 min on 4 vCPUs (Intel Xeon Platinum 8175M).", "r²SCAN single point with band energies (8 atoms, 245 k-points, bands at 105 k-points): 8 s on 16 vCPUs (AMD EPYC).", "Together these used 44 vCPU-minutes."]}}